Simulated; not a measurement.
{"formula": "Pt3AgZn4", "space_group": "Pmmm", "property": "plasma frequency and Fermi velocity", "method": {"name": "r²SCAN", "program": "The DFT code and BoltzTraP2 26.3.1", "known_error": "In our tests on 28 metals, its plasma frequencies missed the measured ones by 13% in the median and were mostly too high, most of all in the magnets Fe and FeSn, at 1.7 and 2.6 times the measured."}, "notes": ["BoltzTraP2 interpolated the bands from 768 irreducible k-points. The sums over the Fermi surface are at 300 K, without spin–orbit coupling. The plasma frequency is Drude's, unscreened. All electrons are taken to have one mean free path λ, which isn't calculated. Correlations that make electrons heavier are left out."], "values": {"plasma_frequency_eV": 7.1, "rms_fermi_velocity_1e5_m_per_s": 10.5, "resistivity_times_mean_free_path_1e-16_ohm_m2": 10.7, "lowest_plasma_frequency_eV": 5.93, "highest_plasma_frequency_eV": 7.98, "resistivity_times_mean_free_path_along_best_axis_1e-16_ohm_m2": 8.52, "resistivity_times_mean_free_path_along_worst_axis_1e-16_ohm_m2": 15.2}, "structure": {"cell": {"a": 2.865, "b": 4.481, "c": 9.027}, "sites": [["Pt", "1a", 0, 0, 0], ["Pt", "2r", 0, 0.5, 0.2573], ["Ag", "1c", 0, 0, 0.5], ["Zn", "1f", 0.5, 0.5, 0], ["Zn", "1h", 0.5, 0.5, 0.5], ["Zn", "2s", 0.5, 0, 0.2405]], "relaxed_in": "r²SCAN", "starting_structure": "a calculated one from the Alexandria database"}, "ground_state": {"method": "r²SCAN", "program": "dft", "energy_above_hull_meV_per_atom": 47, "magnetic_order": "none"}, "notes_on_the_results": {"notes": ["The plasma frequency is 7.98 eV along b, 7.24 along c and 5.93 along a, with a root mean square of 7.10. On their own k-mesh, these sums have 0.25 states per eV and atom at the Fermi level.", "The resistivity times λ is 8.52 × 10⁻¹⁶ Ω m² along b, 10.2 along c and 15.2 along a, with a harmonic mean of 10.7."]}, "run_times": {"this_property": ["r²SCAN single point with band energies (8 atoms, 360 k-points, bands at 126 k-points): 19 s on 4 vCPUs (AMD EPYC).", "r²SCAN single point with band energies, 4 runs (8 atoms, 360 k-points): from 8 s (bands at 306 k-points) to 14 s (bands at 768 k-points) on 16 vCPUs (AMD EPYC), summing to 45 s.", "BoltzTraP2, band interpolation and Boltzmann transport, 3 runs (8 atoms, 6 bands): from 12 s (126 irreducible k-points) to 13 s (768 irreducible k-points) on 4 vCPUs (Intel Xeon), summing to 37 s.", "Together these used 16 vCPU-minutes."]}}